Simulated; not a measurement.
{"formula": "BaSnSiSe4", "space_group": "P2_1/m", "property": "effective masses", "method": {"name": "r²SCAN+rVV10 without spin–orbit coupling or phonons, as the bare bands' conductivity masses, averaged over each edge's carriers at 300 K", "program": "The DFT code and BoltzTraP2 26.3.1", "known_error": "In our tests against HSE06 with spin–orbit coupling, r²SCAN's mean masses were 8% off for the electrons of 12 semiconductors and 13% off for the holes of nine, which were mostly too light."}, "notes": ["A carrier's mass is the harmonic mean over directions.", "The distance to the next band is the least at one k-point, among the states within 0.1 eV of the edge.", "Spin–orbit coupling on its heavy atoms can change the masses markedly.", "Coordinates of k are in the reciprocal axes of the conventional cell.", "The remaining notes are on the crystal's structure and ground state.", "The gap in r²SCAN+rVV10 is typically 20 to 30% too narrow, by our tests."], "structure": {"cell": {"a": 6.923, "b": 6.949, "c": 8.796, "beta": 108.84}, "sites": [["Ba", "2e", 0.2273, 0.25, 0.4376], ["Sn", "2e", 0.261, 0.25, 0.9738], ["Si", "2e", 0.7166, 0.25, 0.8062], ["Se", "2e", 0.9061, 0.25, 0.639], ["Se", "2e", 0.9095, 0.25, 0.0704], ["Se", "4f", 0.4918, 0.0087, 0.2456]], "relaxed_in": "r²SCAN+rVV10", "starting_structure": "a calculated one from the Alexandria database"}, "values": {"electron_mass_mₑ": 0.45, "electron_masses_by_direction_mₑ": {"at 11° from a": 0.22, "along b": 0.72, "at 11° from the normal to the ab plane": 1.6}, "electron_density_of_states_mass_mₑ": 0.61, "effective_density_of_conduction_states_at_300_K_per_cm3": 1.2e+19, "conduction_bottom_at": "zone-boundary point k = (0.5, 0, −0.5)", "distance_to_the_next_conduction_band_eV": 0.29, "hole_mass_mₑ": 1.5, "hole_masses_by_direction_mₑ": {"at 2° from [101]": 0.91, "along b": 1.3, "at 12° from [10−1]": 5.4}, "hole_density_of_states_mass_mₑ": 4.0, "effective_density_of_valence_states_at_300_K_per_cm3": 2e+20, "valence_top_at": "near k = (0.32, 0.3, 0.24)", "distance_to_the_next_valence_band_eV": 0.0}, "ground_state": {"method": "r²SCAN+rVV10", "program": "dft", "energy_above_hull_meV_per_atom": 28, "magnetic_order": "none"}, "run_times": {"this_property": ["r²SCAN+rVV10 single point with band energies, 6 runs (14 atoms, 24 k-points): from 13 s (bands at 42 k-points) to 46 s (bands at 320 k-points) on 16 vCPUs (AMD EPYC), summing to 2.9 min.", "r²SCAN+rVV10 single point with band energies (14 atoms, 24 k-points, bands at 1 k-point): 15 s on 4 vCPUs (AMD EPYC).", "BoltzTraP2, band interpolation and Boltzmann transport (14 atoms, 5 bands, 777 irreducible k-points): 16 s on 4 vCPUs (Intel Xeon).", "Together these used 49 vCPU-minutes."]}}